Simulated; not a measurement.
{"formula": "C28H26N4O4", "space_group": "P-1", "property": "refractive index and optical absorption", "method": {"name": "r²SCAN+rVV10 by independent particles, moved to HSE06's gap, without excitons, local fields, phonons or spin–orbit coupling", "program": "dft", "known_error": "In our tests on three crystals of molecules or rare-gas atoms the refractive index was 6 to 9% too high, partly because their relaxed cells are denser than the measured ones."}, "notes": ["Local fields, which are strong in a molecule or a molecular ion, would lower the index most along its bonds, and can halve the birefringence, though they hardly changed a carbonate's.", "The onsets rest on HSE06's gap, which is too narrow in such crystals, and leave out excitons, which lower a real edge and so take back much of that error, or reverse it. In our two tests, that gap lay 0.3 and 0.4 eV above the measured edge of absorption.", "Coordinates of k are in the reciprocal axes of the conventional cell.", "The remaining notes are on the crystal's structure and ground state.", "In a crystal of molecules, the gap in r²SCAN+rVV10 was typically 35 to 45% narrower than by G₀W₀ in our tests."], "structure": {"cell": {"a": 5.319, "b": 9.305, "c": 12.34, "alpha": 81.74, "beta": 89.05, "gamma": 77.54}, "sites": [["C", "2i", 0.0256, 0.1143, 0.2741], ["C", "2i", 0.0617, 0.6625, 0.8395], ["C", "2i", 0.0825, 0.664, 0.2258], ["C", "2i", 0.0942, 0.5971, 0.3345], ["C", "2i", 0.2088, 0.8522, 0.6728], ["C", "2i", 0.2313, 0.8319, 0.0717], ["C", "2i", 0.2506, 0.7554, 0.1877], ["C", "2i", 0.2736, 0.6214, 0.4065], ["C", "2i", 0.2722, 0.9633, 0.5885], ["C", "2i", 0.2969, 0.6177, 0.7899], ["C", "2i", 0.372, 0.7135, 0.7056], ["C", "2i", 0.4344, 0.7764, 0.26], ["C", "2i", 0.4455, 0.7103, 0.3687], ["C", "2i", 0.4709, 0.7898, 0.0053], ["H", "2i", 0.0384, 0.4736, 0.6376], ["H", "2i", -0.0034, 0.5925, 0.9074], ["H", "2i", 0.0607, 0.3527, 0.8299], ["H", "2i", 0.0718, 0.8061, 0.0286], ["H", "2i", 0.1586, 0.0087, 0.2982], ["H", "2i", 0.131, 0.0683, 0.5683], ["H", "2i", 0.1889, 0.9528, 0.0684], ["H", "2i", 0.2816, 0.5708, 0.4916], ["H", "2i", 0.3645, 0.1563, 0.129], ["H", "2i", 0.4168, 0.5097, 0.819], ["H", "2i", 0.4141, 0.2705, 0.5755], ["H", "2i", 0.4317, 0.1539, 0.7692], ["H", "2i", 0.4449, 0.3162, 0.3343], ["O", "2i", 0.3551, 0.3179, 0.9673], ["O", "2i", 0.4697, 0.8813, 0.9127], ["N", "2i", 0.0974, 0.2061, 0.1923], ["N", "2i", 0.4888, 0.9406, 0.5389]], "relaxed_in": "r²SCAN+rVV10", "starting_structure": "a measured one from the Crystallography Open Database"}, "values": {"refractive_index_at_long_wavelengths": 1.79, "electronic_permittivity": 3.26, "refractive_index_at_589_nm": 1.87, "refractive_index_at_589_nm_by_polarisation": {"at 37° from b": 1.62, "at 39° from a": 1.77, "at 49° from c": 2.23}, "birefringence_at_long_wavelengths": 0.465, "birefringence_at_589_nm": 0.609, "abbe_number": 11, "onset_of_direct_absorption_at_1_per_μm_eV": 3.31, "onset_above_band_gap_eV": 0.01, "onset_of_direct_absorption_at_10_per_μm_eV": 3.33, "direct_absorption_at_589_nm_per_μm": 0, "efficiency_of_an_ideal_solar_cell_0.5_μm_thick_by_direct_absorption_percent": 2.2}, "ground_state": {"method": "r²SCAN+rVV10", "program": "dft", "energy_above_hull_meV_per_atom": 207, "magnetic_order": "none"}, "notes_on_the_results": {"notes": ["Every transition is moved up by 0.76 eV, which makes the least direct gap 3.31 eV, as in HSE06. That is also its band gap.", "The transition across r²SCAN+rVV10's least direct gap, at the zone-boundary point k = (0.5, 0, −0.5), is weak: its Kane energy 2|p|²/m is 0.82 eV, as a mean over polarisations. The first transition at that point whose mean Kane energy is 1 eV or more lies 0.15 eV higher. But absorption is strong just above that gap, so the transition across the least direct gap doesn't describe the edge.", "Some polarisation reaches 1 per μm at 3.31 eV, and each has done so by 3.74 eV. But they don't all reach it at once until 4.39 eV.", "Up to 10 eV, the mean ε₂, smoothed by 0.1 eV, has 5 peaks, of which the lowest in energy and the most prominent are 3.6 at 3.6 eV, 5.6 at 6.1 eV, 1.9 at 7.9 eV and 0.91 at 8.6 eV.", "The mean indices, the absorption, its onsets and the efficiency are from n and k averaged over the three principal polarisations, whose permittivities are the eigenvalues of the complex tensor. The electronic permittivity is the mean of those eigenvalues in the static limit, and so needn't be the mean index squared.", "The remaining notes are on the crystal's structure and ground state.", "Its volume ends 6% smaller than in the measured structure from which it began. The calculation leaves out thermal and zero-point expansion."]}, "run_times": {"this_property": ["HSE06 single point with band energies (62 atoms, 20 k-points, bands at 6 k-points): 38 s on 32 vCPUs (Intel Xeon).", "r²SCAN+rVV10 single point with independent-particle optics (62 atoms, 30 k-points, 237 bands, k·p interpolation between the k-points): 45 s on 16 vCPUs (AMD EPYC).", "r²SCAN+rVV10 single point with independent-particle optics (62 atoms, 30 k-points, 1 k-point for the optics, 86 empty bands): 24 s on 16 vCPUs (AMD EPYC).", "Together these used 39 vCPU-minutes."]}}